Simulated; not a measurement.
{"formula": "BaNi3Al2", "space_group": "P6/mmm", "property": "electric field gradients and quadrupole couplings", "method": {"name": "r²SCAN", "program": "our DFT code", "known_error": "In our tests on 74 crystals, 83 quadrupole couplings of various elements lay typically 10% from the measured ones, and within 25% four times in five, though small ones can be far off."}, "notes": ["The gradients are for atoms at rest. Vzz is the tensor's principal value of largest size. A coupling is the size of eQVzz/h, for the isotope's tabulated quadrupole moment Q (Stone, IAEA, INDC(NDS)-0833, 2021).", "The gradient at Ni is less sure than the known error says. In our repeats of gradients over 0.3 × 10²¹ V/m² that passed our other checks, our DFT code's and VASP's sizes differed by over a quarter at 17 of 48 sites of Ni and 12 of 44 of Ir, against 4% of all others."], "caution": "Some of these results are doubtful; see the notes after them.", "values": {"sites": {"Ba": {"Vzz_1e21_V_per_m2": 14.2, "asymmetry": 0.0, "isotope": "137Ba", "quadrupole_coupling_size_MHz": 80.8, "highest_NQR_line_MHz": 40.4}, "Ni": {"Vzz_1e21_V_per_m2": -1.32, "asymmetry": 0.44, "isotope": "61Ni", "quadrupole_coupling_size_MHz": 5.18, "highest_NQR_line_MHz": 2.67}, "Al": {"Vzz_1e21_V_per_m2": -2.14, "asymmetry": 0.0, "Vzz_axis": "along c", "isotope": "27Al", "quadrupole_coupling_size_MHz": 7.6, "highest_NQR_line_MHz": 2.28}}}, "structure": {"cell": {"a": 5.536, "c": 3.753}, "sites": [["Ba", "1a", 0, 0, 0], ["Ni", "3g", 0.5, 0, 0.5], ["Al", "2c", "1/3", "2/3", 0]], "relaxed_in": "r²SCAN", "starting_structure": "a guess, made by putting other elements into a known structure and scaling its cell"}, "ground_state": {"method": "r²SCAN", "program": "our DFT code", "energy_above_hull_meV_per_atom": 217, "magnetic_order": "none"}, "notes_on_the_results": {"notes": ["By Löwdin's projections, Al's p orbital along the axis of Vzz holds 0.88 electrons, and the two across it 0.75 each on average. These counts move charge from anions to cations, so they compare only between sites with like neighbours, and to about 0.03 electron. In our tests an imbalance of under 0.2 electron followed the gradient poorly.", "At Ba and Ni, a coarser mesh of k-points may change the gradient by up to a quarter, or by 0.04 × 10²¹ V/m² where it is small."]}, "run_times": {"this_property": ["Our DFT code, r²SCAN single point with electric field gradients, 2 runs (6 atoms): 17 s (2,448 k-points) and 29 s (4,950 k-points) on 4 vCPUs (AMD EPYC).", "Our DFT code, r²SCAN single point (6 atoms, 1,053 k-points): 13 s on 4 vCPUs (AMD EPYC).", "Together these used 3.9 vCPU-minutes."]}}